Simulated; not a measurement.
{"molecule": "SiF2", "what": "The cross section and rate for the ionisation of silicon difluoride by electrons, with its polarisability, in the gas", "formula": "F2Si", "about": "Each species is calculated as one molecule in vacuum, in its lowest form found. Molecules are chosen to fill series, and some have never been made.", "series": ["The ions of MF2, in the gas", "The ions of SiFX, in the gas", "The ions of SiX2, in the gas", "The ions of SiHₙF2, in the gas", "The ions of SiH₂₋ₙFₙ, in the gas", "The ions of SiMeₙF2, in the gas", "The ions of SiMe₂₋ₙFₙ, in the gas", "The ions of SiEt₂₋ₙFₙ, in the gas", "The ions of Si(CF3)₂₋ₙFₙ, in the gas", "The ions of Si(vinyl)₂₋ₙFₙ, in the gas", "The ions of Si(SiH3)₂₋ₙFₙ, in the gas", "The ions of SiFₙ, in the gas", "The ions of SiF2Clₙ, in the gas", "The ions of SiF₂₋ₙClₙ, in the gas", "The ions of SiF2Brₙ, in the gas", "The ions of SiF₂₋ₙBrₙ, in the gas", "The ions of SiF2Iₙ, in the gas", "The ions of SiF₂₋ₙIₙ, in the gas", "The ions of SiF₂₋ₙ(NCO)ₙ, in the gas", "The ions of SiF2(NH2)ₙ, in the gas", "The ions of SiF₂₋ₙ(NH2)ₙ, in the gas", "The ions of SiF₂₋ₙ(NMe2)ₙ, in the gas", "The ions of SiF2(OH)ₙ, in the gas", "The ions of SiF₂₋ₙ(OH)ₙ, in the gas", "The ions of SiF₂₋ₙ(OMe)ₙ, in the gas", "The ions of SiF₂₋ₙ(OEt)ₙ, in the gas", "The ions of SiF₂₋ₙ(SH)ₙ, in the gas"], "method": {"structure": "The lowest form found of the neutral, a singlet, from starts that the learned potential OrbMol-v2 proposed. It was relaxed in ωB97X-D3(BJ), in PySCF.", "cross_section": "The binary-encounter-Bethe (BEB) model of Kim and Rudd (Phys. Rev. A 50, 3954), a formula with no fitted constant, on the binding and kinetic energies of Hartree–Fock orbitals from PySCF 2.15.1. Those are in def2-TZVP. The level with the largest share (95%) of the orbital that ωB97X-D3(BJ)'s ion lacks is moved to ωB97M-V's vertical ionisation energy, as is any that lies above that, and the others keep Hartree–Fock's energies, which are often too deep. The rates depend strongly on those levels, so they're rougher than the peak. It's the total over all the ions that a collision gives, but leaves out excitation followed by autoionisation. Orbitals of like energies are listed together. Atoms beyond Ne have that basis uncontracted, and SBKJC core potentials, after Huo and Kim (Chem. Phys. Lett. 319, 576). Ionisation from those cores is left out.", "on_G₀W₀'s_levels": "The same sum, on ωB97X-D3(BJ)'s orbitals in that basis, with their binding energies from PySCF's G₀W₀ (density-fitted, by analytic continuation), and with no level moved. Each estimates a band of the photoelectron spectrum, without spin–orbit coupling, though beyond about 20 eV a real band often breaks up into satellites. Levels that DFT puts deeper than 40 eV only keep DFT's energies, and are marked so. A level's make-up is Löwdin's, in the free atoms' orbitals.", "dipole_and_polarisability": "ωB97M-V without its VV10 term, in PySCF, with all electrons in x2c-TZVPPall and diffuse functions. The polarisability is the electronic part alone, from the dipole in small static fields."}, "checks_against_measurements": ["On 13 measured peak cross sections of main-group molecules (etchants, CO2 and halides of Si, Ga, Ge and Sn), BEB on Hartree–Fock's levels is off by a mean of 1.54 Å² (20.6%), and it misses the limits that were set beforehand (20% in values, 50% in their differences, and 85% of those with the right sign). Its mean signed error is -9.8%, and its largest is 3.71 Å². Its differences between related molecules are 38% off, and 10 of the 11 that are clearly not zero have the right sign. On those 13, BEB on G₀W₀'s levels is off by 22.7%, and misses the limits too. On 7 more (alcohols, oxides of nitrogen and C2H2), which are too few to judge, the two are off by 12.5% and 20.6%, or 16.1% and 19.5% with a rough value for SiMe4.", "The rates, and the cross sections away from the peak, aren't checked.", "On 240 measured photoelectron bands up to 20 eV, of 50 small closed-shell molecules with no metal (matched in order), G₀W₀ is off by a mean of 0.24 eV (1.6%) and at most 1.0 eV, which passes the limit of 3% that was set beforehand. On 58 measured first bands of closed shells, many with heavy atoms, G₀W₀ is off by a mean of 0.15 eV (1.3%) and at most 0.5 eV, which passes the limit of 3% that was set beforehand. Radicals' aren't checked.", "On 16 measured polarisabilities (of hydrides, halides, three metallocenes and OsO4), ωB97M-V is off by a mean of 0.31 Å³ (3.6%), which passes the limit of 6% that was set beforehand, as do its trends. Its mean signed error is -2.2%, and its largest is 0.93 Å³. Its differences between related molecules are 11% off, and 23 of the 23 that are clearly not zero have the right sign."], "vertical_ionisation_energy_eV": {"ωB97M-V": 11.18, "PBE0-D3(BJ)": 11.04, "r²SCAN-D4": 10.84, "B2GP-PLYP-D3(BJ)": 11.07, "CCSD(T)": 11.21}, "Hartree–Fock_orbitals_[binding_eV,kinetic_eV,electrons]": [[11.0, 23.9, 2, "moved to the ionisation energy"], [17.7, 85.2, 4], [18.9, 76.2, 4], [19.7, 80.3, 2], [21.6, 69.0, 2], [43.6, 102.8, 4], [715.7, 1013.4, 4]], "BEB_cross_section_Å²": {"12 eV": 0.0964, "15 eV": 0.453, "20 eV": 1.04, "30 eV": 2.46, "50 eV": 3.83, "70 eV": 4.32, "100 eV": 4.47, "200 eV": 3.9, "500 eV": 2.49, "1000 eV": 1.57}, "its_peak": {"eV": 96, "Å²": 4.47}, "BEB_rate_coefficient_for_Maxwellian_electrons_m³_per_s": {"kT = 2 eV": {"value": 6.3e-17, "with_the_methods'_highest_and_lowest_ionisation_energies": [6.2e-17, 7.8e-17]}, "kT = 3 eV": {"value": 5.7e-16, "with_the_methods'_highest_and_lowest_ionisation_energies": [5.7e-16, 6.6e-16]}, "kT = 5 eV": {"value": 4.1e-15, "with_the_methods'_highest_and_lowest_ionisation_energies": [4.1e-15, 4.5e-15]}, "kT = 10 eV": {"value": 2.4e-14, "with_the_methods'_highest_and_lowest_ionisation_energies": [2.4e-14, 2.6e-14]}}, "on_G₀W₀'s_levels": {"G₀W₀_levels_[binding_eV,kinetic_eV,electrons,make-up]": [[11.2, 30.9, 2, "57% Si 3s, 20% Si 3p"], [15.5, 88.8, 2, "98% F 2p"], [15.9, 84.4, 2, "99% F 2p"], [16.8, 74.3, 4, "90% F 2p"], [17.7, 81.5, 2, "92% F 2p"], [19.6, 66.9, 2, "75% F 2p"], [37.6, 103.1, 4, "87% F 2s"], [674.0, 1012.9, 4, "100% F 1s", "DFT's"]], "BEB_cross_section_Å²": {"12 eV": 0.0859, "15 eV": 0.4, "20 eV": 1.22, "30 eV": 2.82, "50 eV": 4.35, "70 eV": 4.89, "100 eV": 5.04, "200 eV": 4.38, "500 eV": 2.79, "1000 eV": 1.75}, "its_peak": {"eV": 95, "Å²": 5.04}, "BEB_rate_coefficient_for_Maxwellian_electrons_m³_per_s": {"kT = 2 eV": 6.1e-17, "kT = 3 eV": 5.9e-16, "kT = 5 eV": 4.5e-15, "kT = 10 eV": 2.8e-14}, "agreement": "Its first level, at 11.16 eV, is within 1% of ωB97M-V's vertical ionisation energy. Its peak is 13% above that on Hartree–Fock's levels, and its rate at kT = 3 eV is 3% above theirs."}, "in_ωB97M-V": {"dipole_moment_D": 1.28, "mean_polarisability_Å³": 4.29}, "atoms_in_ωB97X-D3(BJ)_Å": "Si 0.000 0.000 0.000; F 0.883 0.232 -1.321; F 1.010 -0.892 0.874", "run_times": ["ωB97X-D3(BJ) relaxations of a neutral species, with its vibrations, and its single points in four functionals and with spin–orbit coupling, and its ions at that structure, its Hartree–Fock orbitals and its dipole in small fields, in PySCF (3 atoms): 54 s on 4 vCPUs (Intel Xeon).", "ωB97X-D3(BJ) single points of a neutral and its cation, with the neutral's Hartree–Fock orbitals and G0W0 levels, in PySCF (3 atoms): 14 s on 4 vCPUs (Intel Xeon)."]}